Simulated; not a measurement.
{"step": "cyclo[CH(SiI3)CHCHCHCH]* → (Cp)* + SiI3*", "abbreviations": {"Cp": "cyclopentadienyl, C5H5"}, "face": "HfSi(210)", "about": "Part of a network of reactions for the thermal atomic layer deposition of HfSi on itself. The slab was cut from the crystal at rev-vdW-DF2's lattice (a = 6.878, b = 3.778, c = 5.234 Å), and is 6.0 Å thick, with its lowest 42% of atoms held and Si outermost. In rev-vdW-DF2 it had the lowest surface energy of 39 endings of 9 low-index faces that aren't polar, each in its smallest cell, at chemical potentials midway between those of the film's equilibria with its two neighbouring solids. In rev-vdW-DF2's tests of this slab with Cl, CO and an adatom, a finer k-mesh than the energies' moved an energy of adsorption by up to 0.004 eV (0.2%), a wider cell (where the site was the same) by 0.009 eV (0.5%), and more held layers by 0.07 eV (4.1%), where the percentages are of those energies' mean size.", "method": "Plane-wave PAW DFT in our DFT code. rev-vdW-DF2 made the structures and vibrations, from starts that learned potentials proposed, and r²SCAN+rVV10, optB88-vdW and RPBE are single points on those structures. optB88-vdW is close kin to rev-vdW-DF2, so their agreement shows little, and RPBE has no dispersion, so it binds large fragments too weakly. A star marks what is adsorbed. Each fragment is alone in its cell on a clean face, where a film that grows is crowded and rough. Energies are electronic, with no zero-point energy unless they say so. The slab is Hf24Si24, with its lowest 20 atoms held, in a cell of 1.07 nm² by 22.5 Å, with a dipole correction. Its k-mesh is 2×2 shifted for structures and 3×3 for energies, which are extrapolated from a Gaussian smearing of 0.2 eV. Each energy had a search for lower electronic states. rev-vdW-DF2's also tested for a magnet, and the other methods have spin only where it found one. Wavenumbers are with the slab held still, so by the reduced mass the stretch of a bond to one of its atoms is too low, by up to about half where that atom is much the lighter. Reactants and products are each at their lowest found, and apart, from runs that aren't among those timed here. For a metal complex that any cycle doses, a whole silane, H2, O2, O3 and N2O, that is only among the forms in which it lands from the gas. Free molecules and solids were relaxed in rev-vdW-DF2 too, in cells and meshes of their own, and each method has one cutoff for them and the slab. Atoms count as bonded within 1.22 times the sum of their covalent radii plus 0.1 Å, and hollows of different stacking aren't told apart.", "search": "The learned potential PET-MAD began 18 scans and 40 guesses with the bonds half made, and refined the lowest, which it also tried at 24 other places. Another learned potential climbed from 32 copies of the lowest tops. DFT tried 4 of the lowest paths, and a lower one may exist. Moves between sites and conformers are taken to be faster than the step. One calculator jumped between all these structures, which is the likely cause of any warning on its trajectory's energy.", "known_errors": ["Against 15 barriers of small molecules on Ru, Rh, Ir and NiAl, derived from measurements (three are those of functionals that match molecular beams, one of them RPBE), the mean absolute error was 0.41 eV (46% of the mean size) in rev-vdW-DF2, 0.50 (55%) in r²SCAN+rVV10, 0.35 (39%) in optB88-vdW and 0.16 (18%) in RPBE. On average rev-vdW-DF2 put the 7 from the gas 0.56 eV (77%) too low, the 5 splittings on the surface 0.29 eV (31%) too low and the 3 recombinations 0.28 eV (22%) too high. In rev-vdW-DF2, 29 differences between them of over 0.2 eV (0.87 on average) were 58% off, and 86% had the right sign. So rev-vdW-DF2 missed our pass mark (0.2 eV and 25%, with differences under 50% off and 85% right in sign). RPBE met it. Trends between faces are barely tested. No measured case had a halogen, a precursor or a large ligand, or was on Mo or a silicide.", "A random 162 steps were searched again on PET-MAD alone, about three times as hard and from another seed. In rev-vdW-DF2 its top was over 0.1 eV lower (about 14% of a typical barrier) in 24, and that much higher in 11. Only 10 of the lower ones were converged saddles that lead to the products, and those were at most 0.5 eV lower.", "As a test of the program alone, VASP made r²SCAN+rVV10 single points on the same structures for 1099 steps of smaller fragments without spin. Its barriers differed from our DFT code's by a mean 0.004 eV (0.6% of their mean size), and by at most 0.03."], "outcome": "The top is a saddle that was converged on DFT's forces, with a negative curvature along its mode. DFT relaxations from its two sides gave the structures before and after it. Those could stop at 0.05 eV/Å, so either may be a shelf and no true minimum.", "top_above_the_reactants_eV": {"rev-vdW-DF2": 0.42, "r²SCAN+rVV10": 0.59, "optB88-vdW": 0.44, "RPBE": 0.61, "range": "0.19 eV, 37% of their mean size (0.17 eV without RPBE)"}, "top_above_the_free_molecule_eV": {"rev-vdW-DF2": -2.21, "r²SCAN+rVV10": -2.04, "optB88-vdW": -2.24, "RPBE": -0.01, "range": "2.23 eV, 137% of their mean size (0.20 eV without RPBE)", "signs": "too near zero to tell"}, "reaction_energy_eV": {"rev-vdW-DF2": -1.48, "r²SCAN+rVV10": -1.36, "optB88-vdW": -1.54, "RPBE": -1.48, "range": "0.18 eV, 12% of their mean size (0.18 eV without RPBE)", "signs": "agree"}, "rates": {"about": "By transition-state theory, at kT/h over the highest in free energy of the top and the two sides, with no tunnelling, diffusion or count of equivalent paths. Where two fragments meet, a constant is per site, and is to be multiplied by both coverages. The adsorbate's atoms vibrate harmonically on a rigid slab, with imaginary modes and those under 50 cm⁻¹ raised to that, which understates the entropy of what is loosely bound.", "°C": [200, 300, 400], "forward": {"rev-vdW-DF2_zero_point_change_to_the_top_eV": -0.04, "rev-vdW-DF2_prefactor_over_the_top_at_300_°C_per_s": "2.3e+13", "log10_rate_constant_per_s": {"rev-vdW-DF2": [9.3, 10.1, 10.6], "r²SCAN+rVV10": [7.4, 8.5, 9.3], "optB88-vdW": [9.0, 9.8, 10.4], "RPBE": [7.2, 8.3, 9.1], "range": [2.1, 1.8, 1.5], "range_without_RPBE": [1.9, 1.6, 1.3]}}, "backward": {"rev-vdW-DF2_zero_point_change_to_the_top_eV": -0.06, "rev-vdW-DF2_prefactor_over_the_top_at_300_°C_per_s": "4.5e+12", "log10_rate_constant_per_s": {"rev-vdW-DF2": [-6.9, -3.4, -1.0], "r²SCAN+rVV10": [-7.5, -3.9, -1.4], "optB88-vdW": [-7.8, -4.2, -1.7], "RPBE": [-8.9, -5.1, -2.4], "range": [2.0, 1.7, 1.4], "range_without_RPBE": [0.9, 0.8, 0.7]}}, "from_the_gas": {"about": "Of an ideal gas that is trapped at every collision, and then either leaves or takes this step, on 15 sites a nm².", "collisions_per_site_and_s_at_10_Pa": [3700.0, 3400.0, 3100.0], "log10_chance_per_collision": {"rev-vdW-DF2": [0.0, 0.0, 0.0], "r²SCAN+rVV10": [0.0, 0.0, 0.0], "optB88-vdW": [0.0, 0.0, 0.0], "RPBE": [-5.6, -5.5, -5.4], "range": [5.6, 5.5, 5.4], "range_without_RPBE": [0.0, 0.0, 0.0]}}}, "in_rev-vdW-DF2": {"apart": {"cyclo[CH(SiI3)CHCHCHCH]*": "Si to 1 Si; I to 1 Hf; I to 2 Hf; C to 1 Hf", "(Cp)*": "C to 1 Hf (×5)", "SiI3*": "I to 1 Hf (×3); Si to 1 Si"}, "along_the_path": {"before": {"eV_against_the_top_on_the_structures_mesh": -0.39, "parting_Si2–C5_Å": 2.0, "bonded": "I to 2 Hf (×2); Si to 1 Hf and 1 Si; C to 1 Hf"}, "top": {"eV_against_the_top_on_the_structures_mesh": 0.0, "parting_Si2–C5_Å": 2.66, "bonded": "I to 1 Hf; Si to 1 Hf and 1 Si; I to 2 Hf; C to 1 Hf"}, "after": {"eV_against_the_top_on_the_structures_mesh": -2.54, "parting_Si2–C5_Å": 4.56, "bonded": "I to 1 Hf (×2); Si to 3 Hf and 1 Si; I to 2 Hf; C to 1 Hf (×5)"}}, "at_the_top": {"bonds_to_the_slab_Å": {"I1–Hf(s)": [2.94], "Si2–Hf(s)": [2.75], "Si2–Si(s)": [2.91], "I4–Hf(s)": [3.07, 3.13], "C9–Hf(s)": [2.47]}, "own_bonds_Å": {"I1–Si2": 2.76, "Si2–I3": 2.57, "Si2–I4": 3.04, "C5–C7": 1.43, "C7–C9": 1.41, "C9–C11": 1.45, "C5–C13": 1.43, "C11–C13": 1.4}, "bader_charge_e": -1.22, "bader_charges_e": {"I1": -0.43, "Si2": 0.52, "I3": -0.42, "I4": -0.45, "C5": -0.16, "C7": -0.06, "C9": -0.28, "C11": -0.12, "C13": -0.07}, "work_function_eV": {"clean": 4.4, "with_it": 4.86}, "d_band_centre_of_the_bonded_atoms_when_clean_eV": 1.39, "largest_move_of_a_slab_atom_Å": 0.21, "wavenumbers_cm-1": "154i 28 28 42 52 58 73 79 84 92 100 104 121 133 171 207 235 293 565 582 641 708 740 801 807 842 862 972 992 1031 1046 1096 1228 1309 1333 1389 1411 3045 3064 3125 3141 3148", "structure_Å": "I1 0.00 0.00 2.38; Si2 -1.80 2.05 2.01; I3 -1.14 3.11 4.26; I4 -4.07 4.07 1.98; C5 -3.65 0.40 2.98; H6 -3.07 0.90 3.76; C7 -5.02 0.72 2.72; H8 -5.52 1.64 2.99; C9 -5.65 -0.42 2.18; H10 -6.73 -0.59 2.20; C11 -4.65 -1.47 2.09; H12 -4.86 -2.51 1.88; C13 -3.44 -0.96 2.57; H14 -2.53 -1.54 2.71; Hf(s) 0.32 -1.07 -0.34; Hf(s) -2.09 3.53 -0.29; Si(s) -3.64 1.27 -0.11; Hf(s) -5.33 3.35 -0.80; Hf(s) -5.95 0.00 -0.24"}}, "notes": ["Past the top further bonds part, to give (Cp)* + SiI* + 2 I*, so the path doesn't end at the equation's products, and any backward rate follows only from detailed balance."], "doubts": ["Some of these results are doubtful; see the notes after them."], "notes_on_the_results": {"doubts": ["On PET-MAD the molecule broke as it landed in 41 of 112 tries, so it probably also has a faster way to split than this one."]}, "run_times": ["a search for a fragment's poses with the learned potential PET-MAD (62 atoms): 1,383 s on 16 vCPUs (Intel Xeon).", "a search for a step's saddles with the learned potential PET-MAD (62 atoms): 1,619 s on 16 vCPUs (Intel Xeon).", "rev-vdW-DF2 search for a saddle and its ends in our DFT code, with the learned potential PET-MAD choosing the steps, 2 runs (62 atoms): 635 to 1,458 s each on 16 vCPUs (AMD EPYC, Intel Xeon).", "rev-vdW-DF2 relaxation of a slab in our DFT code (48 atoms): 69 s on 16 vCPUs (Intel Xeon).", "rev-vdW-DF2 single point on a slab in our DFT code, with a search for lower electronic states, 3 runs (48 to 62 atoms): 25 to 248 s each on 16 vCPUs (AMD EPYC, Intel Xeon).", "r²SCAN+rVV10 single point on a slab in our DFT code, with a search for lower electronic states, 2 runs (48 to 62 atoms): 90 to 406 s each on 16 vCPUs (AMD EPYC, Intel Xeon).", "optB88-vdW single point on a slab in our DFT code, with a search for lower electronic states, 2 runs (48 to 62 atoms): 50 to 67 s each on 16 vCPUs (AMD EPYC, Intel Xeon).", "RPBE single point on a slab in our DFT code, with a search for lower electronic states, 2 runs (48 to 62 atoms): 24 to 26 s each on 16 vCPUs (AMD EPYC).", "searches for saddles and their ends with a learned potential, and not DFT (62 atoms): 11 s on one shared H100.", "rev-vdW-DF2 force constants of an adsorbate by finite differences in our DFT code, 3 runs (62 atoms): 345 to 962 s each on 16 vCPUs (AMD EPYC, Intel Xeon)."]}